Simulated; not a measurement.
{"formula": "RbTlSiS3", "space_group": "C2/m", "property": "relaxed structure and formation energy", "method": {"name": "r²SCAN+rVV10", "program": "our DFT code", "known_error": "On compounds with a large volume per atom in our tests, it missed measured formation enthalpies by 0.06 eV per atom and volumes by 1.7% on average. Its competing phases and elements may have used any of our builds. Put on one zero, their energies agreed within 0.13 meV per atom in nine of ten, but about one magnetic run in fifty ended in another state."}, "notes": ["A learned potential took the relaxation's first steps, and DFT finished it. No distortion of lower symmetry was looked for, except any that an order of spins or orbitals brings, so the crystal may be unstable against one.", "The values with spin–orbit coupling rest on a further run, with no atom moved. All the others leave it out. In our tests on six compounds, our DFT code and VASP differed by 0.01 eV per atom on average in the coupling's effect on the formation energy.", "The hull is built from a list of measured and predicted phases of these elements, in the same method. Most of those were relaxed by a learned potential and then loosely by DFT, which in a few left the potential's cell as it was.", "Without spin–orbit coupling, which lowers free atoms of Tl, Pb, Bi and Po, the cohesive energy is too high.", "A label such as S1 counts that element's sites, in the structure's order.", "The formation energy is relative to bcc Rb, hcp Tl, diamond Si and orthorhombic S₈.", "Our list of phases has no other structure of this formula, so none was compared.", "The gap in r²SCAN+rVV10 is typically 20 to 30% too narrow, by our tests."], "structure": {"cell": {"a": 12.857, "b": 6.721, "c": 9.374, "beta": 124.86}, "sites": [["Rb", "4i", 0.2045, 0, 0.8216], ["Tl", "4i", 0.3997, 0, 0.6097], ["Si", "4i", 0.1133, 0, 0.1813], ["S", "4g", 0, 0.2399, 0], ["S", "4i", 0.1101, 0, 0.4007], ["S", "4i", 0.2957, 0, 0.237]], "relaxed_in": "r²SCAN+rVV10", "before_relaxation": {"source": "a calculated one, made by putting other elements into a structure from the Materials Project or the Crystallography Open Database and relaxing it with the learned potential PET-OMat", "space_group": "C2/m", "cell": {"a": 13.451, "b": 6.897, "c": 9.714, "beta": 125.7}, "sites": [["Rb", "4i", 0.196, 0, 0.8162], ["Tl", "4i", 0.3927, 0, 0.5965], ["Si", "4i", 0.1125, 0, 0.1757], ["S", "4g", 0, 0.2357, 0], ["S", "4i", 0.1144, 0, 0.3936], ["S", "4i", 0.2881, 0, 0.2288]]}}, "values": {"formation_energy_eV_per_atom": -1.014, "energy_above_hull_meV_per_atom": 0, "cohesive_energy_eV_per_atom": 3.89, "band_gap_eV": 2.68, "gap_is_direct": false, "least_direct_gap_eV": 3.04, "density_g_per_cm3": 4.14, "volume_Å3_per_atom": 27.69, "magnetic_order": "none", "formation_energy_with_spin_orbit_eV_per_atom": -0.99, "band_gap_with_spin_orbit_eV": 2.61, "least_direct_gap_with_spin_orbit_eV": 2.85, "dimensions_of_bonding": 3, "is_polar": false, "nearest_neighbours_Å": {"Si–S": 2.08, "Tl–S": 2.94, "Rb–S": 3.33}, "neighbours": {"Rb": "7 S at 3.33 to 3.61 Å [2 more S at 4.16 Å]", "Tl": "5 S at 2.94 to 3.36 Å [2 more S at 3.56 Å]", "Si": "4 S (1 at 2.08, 1 at 2.09 and 2 at 2.19 Å) [SiS₄ tetrahedron, angles 95 to 114°]", "S1": "2 Si at 2.19 Å (85° apart) and 2 Rb at 3.61 Å", "S2": "1 Si at 2.08 Å, 3 Tl (1 at 3.06 and 2 at 3.36 Å) and 2 Rb at 3.33 and 3.40 Å", "S3": "1 Si at 2.09 Å, 2 Tl at 2.94 and 3.31 Å and 3 Rb (1 at 3.36 and 2 at 3.40 Å)"}, "shortest_distances_of_other_pairs_Å": {"Si–Si": 2.95, "Tl–Si": 3.58, "Rb–Tl": 3.99}, "lowest_mixture_of_other_formulas": [{"formula": "Rb2Si2S5", "space_group": "C2/c", "share_of_atoms": 0.375, "formation_energy_eV_per_atom": -1.181, "structure_is_by_analogy": true}, {"formula": "Tl4SiS4", "space_group": "Cc", "share_of_atoms": 0.375, "formation_energy_eV_per_atom": -0.626, "structure_is_from": "the Materials Project"}, {"formula": "Rb2SiS3", "space_group": "C2/m", "share_of_atoms": 0.25, "formation_energy_eV_per_atom": -1.32, "structure_is_from": "the Materials Project"}], "energy_above_that_mixture_meV_per_atom": -7}, "notes_on_the_results": {"notes": ["Through its 5 S, Tl shares edges with 3 Tl and 1 Si, and corners with 2 Tl (Tl–S–Tl 176°) and 3 Si. Through its 4 S, Si shares edges with 1 Tl and 1 Si, and corners with 3 Tl. That count leaves out Rb.", "No moments survive from a start with parallel spins.", "The band gap is indirect, from the zone-boundary point k = (0.5, 0.5, 0) to the zone-boundary point k = (0, 0, 0.5). The least direct gap lies at the zone-boundary point k = (0.5, 0.5, 0). Here k is in the reciprocal axes of the conventional cell."]}, "run_times": {"relaxation_and_ground_state": ["The learned potential PET-MAD, first guess at the structure, which DFT may not use (12 atoms): 15 s on 4 vCPUs (AMD EPYC).", "Our DFT code, r²SCAN+rVV10 single point, 3 runs (12 atoms): from 11 s (120 k-points) to 21 s (36 k-points, spin-polarised) on 4 vCPUs, summing to 45 s.", "Our DFT code, r²SCAN+rVV10 relaxation (12 atoms, 36 k-points, 8 steps): 24 s on 4 vCPUs (Intel Xeon Platinum 8488C).", "Our DFT code, r²SCAN+rVV10 single point with band energies, 2 runs (12 atoms, 36 k-points): 10 s (bands at 24 k-points) and 14 s (bands at 77 k-points) on 4 vCPUs (Intel Xeon 6975P-C).", "Our DFT code, r²SCAN+rVV10+SOC single point with band energies (12 atoms, 24 k-points, bands at 13 k-points): 3 s on one H100 GPU.", "Together these used 7.2 vCPU-minutes and 3 s of an H100."]}}